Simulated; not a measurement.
{"formula": "SrPo", "space_group": "Fm-3m", "property": "Seebeck coefficient against doping and temperature", "of": {"carriers": "holes"}, "method": {"name": "Boltzmann equation at a constant relaxation time, on HSE06's bands with spin–orbit coupling, as our own script fitted them to its levels and r²SCAN's", "program": "The DFT code and BoltzTraP2 26.3.1", "known_error": "In our only tests with gaps over 1 eV in r²SCAN, on three oxides and TiCoSb, whose gaps reach 2.2 eV, it fell short of all 14 measured coefficients, typically by a third."}, "notes": ["BoltzTraP2 interpolated the bands from 104 k-points that symmetry leaves distinct, and misses further points near the edges by about 1 meV.", "Each mass is that of one parabolic band with as many holes and the same conductivity or Seebeck coefficient.", "While one sign of carrier conducts, the coefficient depends on how the relaxation time changes with energy, and not on its length. The second set of values has scattering in proportion to the density of states, which in doped crystals missed measurements by more, nearly always falling short, and sometimes had the wrong sign.", "The highest power factor is sought among the dopings of 10¹⁷ to 10²¹ per cm³ that give the coefficient the carriers' own sign, and leave the Fermi level within 0.5 eV of the gap.", "Doping only moves the Fermi level in the static crystal's bands, which is crude at 10²¹ per cm³. Phonon drag and polarons are left out, and whether the crystal can be so doped or so heated isn't calculated.", "The remaining notes are on the crystal's structure and ground state.", "Rough estimates, from structures that learned potentials relaxed, put some other structures of this formula higher, and DFT didn't calculate them.", "Nearly all the compounds of Po from which the hull is built are copies of like elements' compounds, so a missing competing phase is likelier than usual.", "Without spin–orbit coupling, the gap in r²SCAN+rVV10 of a compound of Pb, Bi or Po can be far wider than the real one, as it is in PbTe and Bi₂Te₃.", "With spin–orbit coupling a gap in r²SCAN+rVV10 is usually too narrow, so it needn't be nearer the real one than the gap without."], "caution": "Some of these results are doubtful; see the notes after them.", "structure": {"cell": {"a": 6.811}, "sites": [["Sr", "4a", 0, 0, 0], ["Po", "4b", 0.5, 0.5, 0.5]], "relaxed_in": "r²SCAN+rVV10", "starting_structure": "a measured one from the Crystallography Open Database"}, "values": {"net_doping_per_cm3": [1e+18, 1e+19, 1e+20, 1e+21], "seebeck_coefficient_microvolt_per_K": {"300 K": [410, 219, 72, null], "600 K": [502, 306, 132, null], "900 K": [558, 362, 178, 63]}, "seebeck_coefficient_with_scattering_by_density_of_states_microvolt_per_K": {"300 K": [357, 172, 41, null], "600 K": [447, 252, 84, null], "900 K": [498, 302, 120, 12]}, "conductivity_over_relaxation_time_1e18_per_ohm_m_s": {"300 K": [0.076, 0.75, 6.9, null], "600 K": [0.07, 0.7, 6.5, null], "900 K": [0.065, 0.65, 6.1, 43]}, "undoped_seebeck_coefficient_microvolt_per_K": {"900 K": -121}, "undoped_seebeck_coefficient_with_scattering_by_density_of_states_microvolt_per_K": {"900 K": 177}, "undoped_conductivity_over_relaxation_time_1e18_per_ohm_m_s": {"900 K": 0.0016}, "undoped_carriers_of_each_sign_per_cm3": {"900 K": 1.1e+16}, "fermi_level_below_the_valence_band_top_eV": {"300 K": [-0.06, 0.01, 0.14, null], "600 K": [-0.17, -0.05, 0.12, null], "900 K": [-0.31, -0.13, 0.09, 0.5]}, "conductivity_mass_in_electron_masses": {"300 K": [0.37, 0.38, 0.41, null], "600 K": [0.4, 0.4, 0.43, null], "900 K": [0.43, 0.44, 0.46, 0.65]}, "seebeck_mass_in_electron_masses": {"300 K": [0.52, 0.52, 0.54, null], "600 K": [0.53, 0.54, 0.55, null], "900 K": [0.55, 0.55, 0.57, 0.71]}, "highest_power_factor_over_relaxation_time_1e10_W_per_m_K2_s": {"300 K": 4.3, "600 K": 11, "900 K": 20}, "doping_at_that_power_factor_per_cm3": {"300 K": 3e+19, "600 K": 9e+19, "900 K": 2e+20}, "seebeck_coefficient_at_that_power_factor_microvolt_per_K": {"300 K": 138, "600 K": 139, "900 K": 133}, "gap_of_these_bands_eV": 1.37}, "ground_state": {"method": "r²SCAN+rVV10", "program": "dft", "energy_above_hull_meV_per_atom": 0, "magnetic_order": "none"}, "notes_on_the_results": {"notes": ["The bands are r²SCAN's, corrected by a fit to HSE06's own levels at 56 k-points. Near the edges the fit misses a point that is left out of it by about 2 meV, on average.", "The bands have a gap of 1.37 eV, against a gap of 1.20 eV in r²SCAN with spin–orbit coupling.", "Within 0.3 eV of their top, the valence bands have maxima at Γ (one valley, shared by 2 bands).", "The undoped values hang on the gap, and the coefficient above all on the assumption that electrons and holes have the same relaxation time. At 900 K the two sets disagree even in its sign, so the bands alone don't settle it. At 900 K they hold only for a perfect crystal, since a real one's defects can outnumber so few carriers. At 300 and 600 K the gap is too wide for the sums to give them.", "A null Seebeck coefficient at one doping is where the Fermi level would lie over 0.5 eV beyond the gap, which wasn't calculated."]}, "run_times": {"this_property": ["r²SCAN single point, 2 runs (2 atoms): 1 s (5×5×5 k-mesh) and 2 s (8×8×8 k-mesh) on 4 vCPUs (AMD EPYC).", "r²SCAN single point with band energies, 3 runs (2 atoms, 5×5×5 k-mesh): from 1 s (bands at 6 k-points) to 2 s (bands at 12 k-points) on 4 vCPUs (AMD EPYC), summing to 5 s.", "r²SCAN+SOC single point with band energies, 5 runs (2 atoms, 5×5×5 k-mesh): from 5 s (bands at 7 k-points) to 15 s (bands at 60 k-points) on 4 vCPUs (AMD EPYC), summing to 50 s.", "Gaussian-process model of a hybrid's correction to the bands, 3 runs: 1 s each on 4 vCPUs (AMD EPYC), summing to 3 s.", "HSE06+SOC single point with band energies, 2 runs (2 atoms, 4×4×4 k-mesh, light settings): 57 s (bands at 20 k-points) and 2.3 min (bands at 28 k-points) on 16 vCPUs (AMD EPYC).", "BoltzTraP2, band interpolation and Boltzmann transport (2 atoms, 3 bands, 104 irreducible k-points): 11 s on 4 vCPUs (AMD EPYC).", "BoltzTraP2, band interpolation and search for valleys (2 atoms, 3 bands, 104 irreducible k-points): 10 s on 4 vCPUs (AMD EPYC).", "Together these used 58 vCPU-minutes."]}}